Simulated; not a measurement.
{"step": "CH2CHO* + O* → CH2CO* + OH*", "face": "Ir(111)", "about": "Part of a network of reactions for the thermal atomic layer deposition of Ir on itself. The slab was cut from the crystal at rev-vdW-DF2's lattice (a = 3.859 Å), and is 11.1 Å thick, with its lowest 67% of atoms held. In rev-vdW-DF2's tests of this slab with Cl, CO and an adatom, a finer k-mesh than the energies' moved an energy of adsorption by up to 0.02 eV (1.0%), a wider cell (where the site was the same) by 0.05 eV (2.3%), and more held layers by 0.06 eV (2.9%), where the percentages are of those energies' mean size.", "method": "Plane-wave PAW DFT in our DFT code. rev-vdW-DF2 made the structures and vibrations, from starts that learned potentials proposed, and r²SCAN+rVV10, optB88-vdW and RPBE are single points on those structures. optB88-vdW is close kin to rev-vdW-DF2, so their agreement shows little, and RPBE has no dispersion, so it binds large fragments too weakly. A star marks what is adsorbed. Each fragment is alone in its cell on a clean face, where a film that grows is crowded and rough. Energies are electronic, with no zero-point energy unless they say so. The slab is Ir96, with its lowest 64 atoms held, in a cell of 1.03 nm² by 27.5 Å, with a dipole correction. Its k-mesh is 2×2 shifted for structures and 3×3 shifted for energies, which are extrapolated from a Gaussian smearing of 0.2 eV. Each energy had a search for lower electronic states. rev-vdW-DF2's also tested for a magnet, and the other methods have spin only where it found one. Wavenumbers are with the slab held still, so by the reduced mass the stretch of a bond to one of its atoms is too low, by up to about half where that atom is much the lighter. Reactants and products are each at their lowest found, and apart, from runs that aren't among those timed here. Atoms count as bonded within 1.22 times the sum of their covalent radii plus 0.1 Å, and hollows of different stacking aren't told apart.", "search": "The learned potential PET-MAD began 36 scans and 80 guesses with the bonds half made, and refined the lowest, which it also tried at 24 other places. Another learned potential climbed from 32 copies of the lowest tops. DFT tried 3 of the lowest paths, and a lower one may exist. Moves between sites and conformers are taken to be faster than the step. One calculator jumped between all these structures, which is the likely cause of any warning on its trajectory's energy.", "known_errors": ["Against 15 barriers of small molecules on Ru, Rh, Ir and NiAl, derived from measurements (three are those of functionals that match molecular beams, one of them RPBE), the mean absolute error was 0.41 eV (46% of the mean size) in rev-vdW-DF2, 0.50 (55%) in r²SCAN+rVV10, 0.35 (39%) in optB88-vdW and 0.16 (18%) in RPBE. On average rev-vdW-DF2 put the 7 from the gas 0.56 eV (77%) too low, the 5 splittings on the surface 0.29 eV (31%) too low and the 3 recombinations 0.28 eV (22%) too high. In rev-vdW-DF2, 29 differences between them of over 0.2 eV (0.87 on average) were 58% off, and 86% had the right sign. So rev-vdW-DF2 missed our pass mark (0.2 eV and 25%, with differences under 50% off and 85% right in sign). RPBE met it. Trends between faces are barely tested. No measured case had a halogen, a precursor or a large ligand, or was on Mo or a silicide.", "A random 162 steps were searched again on PET-MAD alone, about three times as hard and from another seed. In rev-vdW-DF2 its top was over 0.1 eV lower (about 14% of a typical barrier) in 24, and that much higher in 11. Only 10 of the lower ones were converged saddles that lead to the products, and those were at most 0.5 eV lower.", "As a test of the program alone, VASP made r²SCAN+rVV10 single points on the same structures for 1099 steps of smaller fragments without spin. Its barriers differed from our DFT code's by a mean 0.004 eV (0.6% of their mean size), and by at most 0.03."], "outcome": "The top is a saddle that was converged on DFT's forces, with a negative curvature along its mode. DFT relaxations from its two sides gave the structures before and after it. Those could stop at 0.05 eV/Å, so either may be a shelf and no true minimum.", "top_above_the_reactants_eV": {"rev-vdW-DF2": 1.36, "r²SCAN+rVV10": 1.51, "optB88-vdW": 1.41, "RPBE": 1.4, "range": "0.15 eV, 11% of their mean size (0.15 eV without RPBE)"}, "reaction_energy_eV": {"rev-vdW-DF2": -0.12, "r²SCAN+rVV10": -0.16, "optB88-vdW": -0.07, "RPBE": -0.13, "range": "0.09 eV, 75% of their mean size (0.09 eV without RPBE)", "signs": "agree"}, "rates": {"about": "By transition-state theory, at kT/h over the highest in free energy of the top and the two sides, with no tunnelling, diffusion or count of equivalent paths. Where two fragments meet, a constant is per site, and is to be multiplied by both coverages. The adsorbate's atoms vibrate harmonically on a rigid slab, with imaginary modes and those under 50 cm⁻¹ raised to that, which understates the entropy of what is loosely bound.", "°C": [200, 300, 400], "forward": {"rev-vdW-DF2_zero_point_change_to_the_top_eV": -0.14, "rev-vdW-DF2_prefactor_over_the_top_at_300_°C_per_s": "5.3e+12", "log10_rate_constant_per_s": {"rev-vdW-DF2": [-0.4, 1.9, 3.6], "r²SCAN+rVV10": [-2.0, 0.6, 2.5], "optB88-vdW": [-0.9, 1.5, 3.3], "RPBE": [-0.8, 1.6, 3.3], "range": [1.6, 1.3, 1.1], "range_without_RPBE": [1.6, 1.3, 1.1]}}, "backward": {"rev-vdW-DF2_zero_point_change_to_the_top_eV": -0.15, "rev-vdW-DF2_prefactor_over_the_top_at_300_°C_per_s": "7.3e+12", "log10_rate_constant_per_s": {"rev-vdW-DF2": [-1.4, 1.1, 2.9], "r²SCAN+rVV10": [-3.4, -0.5, 1.5], "optB88-vdW": [-1.4, 1.1, 2.9], "RPBE": [-1.9, 0.7, 2.5], "range": [2.0, 1.6, 1.4], "range_without_RPBE": [2.0, 1.6, 1.4]}}}, "in_rev-vdW-DF2": {"apart": {"CH2CHO*": "C to 1 Ir; O to 1 Ir", "O*": "O to 3 Ir", "CH2CO*": "C to 1 Ir; C to 3 Ir; O to 1 Ir", "OH*": "O to 2 Ir"}, "along_the_path": {"before": {"eV_against_the_top_on_the_structures_mesh": -1.31, "parting_C4–H5_Å": 1.11, "forming_H5–O7_Å": 2.46, "bonded": "C to 1 Ir; O to 1 Ir; O to 3 Ir"}, "top": {"eV_against_the_top_on_the_structures_mesh": 0.0, "parting_C4–H5_Å": 1.43, "forming_H5–O7_Å": 1.18, "bonded": "C to 1 Ir (×2); O to 1 Ir; O to 2 Ir"}, "after": {"eV_against_the_top_on_the_structures_mesh": -0.7, "parting_C4–H5_Å": 2.5, "forming_H5–O7_Å": 0.98, "bonded": "C to 1 Ir (×2); O to 1 Ir; O to 2 Ir"}}, "at_the_top": {"bonds_to_the_slab_Å": {"C1–Ir(s)": [2.24], "C4–Ir(s)": [2.11], "O6–Ir(s)": [2.09], "O7–Ir(s)": [2.09, 2.1]}, "own_bonds_Å": {"C1–H2": 1.09, "C1–H3": 1.1, "C1–C4": 1.42, "C4–O6": 1.3, "H5–O7": 1.18}, "bader_charge_e": -0.88, "bader_charges_e": {"C1": -0.09, "H2": 0.07, "H3": 0.07, "C4": 0.47, "H5": 0.41, "O6": -0.97, "O7": -0.83}, "work_function_eV": {"clean": 5.75, "with_it": 5.43}, "d_band_centre_of_the_bonded_atoms_when_clean_eV": -2.13, "largest_move_of_a_slab_atom_Å": 0.18, "wavenumbers_cm-1": "1343i 142 153 212 270 327 343 365 468 552 562 750 909 935 1043 1173 1253 1360 1405 2984 3105", "structure_Å": "C1 0.00 0.00 2.31; H2 -0.80 -0.64 2.69; H3 1.02 -0.30 2.57; C4 -0.27 1.37 2.04; H5 -1.67 1.64 2.08; O6 0.55 2.38 2.08; O7 -2.72 1.89 1.61; Ir(s) -0.37 0.44 0.15; Ir(s) 0.92 2.88 0.08; Ir(s) -3.14 0.50 0.08; Ir(s) -1.87 2.91 -0.01"}}, "run_times": ["a search for a fragment's poses with the learned potential PET-MAD (102 atoms): 646 s on 16 vCPUs (AMD EPYC).", "a search for a step's saddles with the learned potential PET-MAD (103 atoms): 6,103 s on 16 vCPUs (AMD EPYC).", "rev-vdW-DF2 search for a saddle and its ends in our DFT code, with the learned potential PET-MAD choosing the steps (103 atoms): 2,754 s on 16 vCPUs (AMD EPYC).", "rev-vdW-DF2 relaxation of a slab in our DFT code (96 atoms): 58 s on 16 vCPUs (AMD EPYC).", "rev-vdW-DF2 single point on a slab in our DFT code, with a search for lower electronic states, 3 runs (96 to 103 atoms): 30 to 704 s each on 16 vCPUs (AMD EPYC).", "r²SCAN+rVV10 single point on a slab in our DFT code, with a search for lower electronic states, 2 runs (96 to 103 atoms): 206 to 234 s each on 16 vCPUs (AMD EPYC).", "optB88-vdW single point on a slab in our DFT code, with a search for lower electronic states, 2 runs (96 to 103 atoms): 52 to 110 s each on 16 vCPUs (AMD EPYC).", "RPBE single point on a slab in our DFT code, with a search for lower electronic states, 2 runs (96 to 103 atoms): 39 to 115 s each on 16 vCPUs (AMD EPYC).", "searches for saddles and their ends with a learned potential, and not DFT (103 atoms): 19 s on one shared H100.", "rev-vdW-DF2 force constants of an adsorbate by finite differences in our DFT code, 2 runs (103 atoms): 584 to 777 s each on 16 vCPUs (AMD EPYC)."]}